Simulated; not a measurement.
{"formula": "C26H16CuN4O4", "space_group": "P-1", "property": "magnetic ground state among collinear orders", "method": {"name": "r²SCAN+rVV10", "program": "dft", "known_error": "On insulators without a U in our tests, it told rightly whether a magnet has a net moment or is an antiferromagnet in 124 of 135, missed measured ordered moments by 0.4 μB on average, and gave an order to 9 of 22 that really have none. Its competing phases and elements may have used one too. Put on one zero, their energies agreed within 0.13 meV per atom in nine of ten, but about one magnetic run in fifty ended in another state."}, "notes": ["The moments are spins alone, and a site's is that within a sphere whose radius is about 0.4 of its atom's shortest bond.", "A label such as N2 counts that element's sites, in the structure's order.", "r²SCAN binds monovalent Cu in oxides too weakly against divalent Cu and the metal, by about 0.1 eV for each Cu atom in our test against measurement. So it makes Cu₂O unstable against CuO and Cu, though the real one is stable.", "Without a U, the gap in r²SCAN+rVV10 of a compound with moments on an open d shell can be several times too narrow."], "caution": "Some of these results are doubtful; see the notes after them.", "structure": {"cell": {"a": 5.064, "b": 9.127, "c": 12.045, "alpha": 106.39, "beta": 85.09, "gamma": 99.7}, "sites": [["N", "2i", 0.1847, 0.5709, 0.2854], ["N", "2i", 0.2006, 0.8229, 0.9953], ["H", "2i", 0.0353, 0.3282, 0.133], ["H", "2i", -0.0555, 0.0766, 0.4485], ["H", "2i", 0.1645, 0.4468, 0.8608], ["H", "2i", 0.1816, 0.5944, 0.5772], ["H", "2i", 0.2112, 0.1933, 0.6259], ["H", "2i", 0.3221, 0.2604, 0.8683], ["H", "2i", 0.4472, 0.7181, 0.752], ["H", "2i", 0.4651, 0.9518, 0.1218], ["Cu", "1a", 0, 0, 0], ["C", "2i", 0.0787, 0.0873, 0.2323], ["C", "2i", 0.1248, 0.6823, 0.9238], ["C", "2i", 0.1375, 0.1472, 0.4449], ["C", "2i", 0.2402, 0.5547, 0.9217], ["C", "2i", 0.2355, 0.1696, 0.3383], ["C", "2i", 0.3137, 0.6263, 0.3657], ["C", "2i", 0.2841, 0.2134, 0.5434], ["C", "2i", 0.3718, 0.6675, 0.5716], ["C", "2i", 0.4001, 0.8378, 0.0662], ["C", "2i", 0.4686, 0.6942, 0.4654], ["C", "2i", 0.4408, 0.5676, 0.998], ["C", "2i", 0.4786, 0.2851, 0.9295], ["C", "2i", 0.4801, 0.2638, 0.3309], ["O", "2i", 0.1242, 0.0072, 0.7622], ["O", "2i", 0.1778, 0.1213, 0.1389]], "relaxed_in": "r²SCAN+rVV10", "starting_structure": "a measured one from the Crystallography Open Database"}, "values": {"magnetic_order": "ferromagnetic", "kind_of_order_is_decided_in_this_method": false, "net_moment_μB_per_formula_unit": 1.0, "magnetisation_T": 0.022, "site_moments_μB": {"N2": 0.06, "Cu": 0.64, "O2": 0.07}, "list_of_orders": [{"order": "spins opposed in all of the Cu–Cu pairs at 5.06 Å, none at 9.13 Å and none at 12.05 Å", "energy_meV_per_magnetic_atom": -0.3}, {"order": "spins opposed in all of the Cu–Cu pairs at 5.06 Å, none at 9.13 Å and all at 12.05 Å", "energy_meV_per_magnetic_atom": -0.3}, {"order": "spins opposed in none of the Cu–Cu pairs at 5.06 Å, all at 9.13 Å and all at 12.05 Å", "energy_meV_per_magnetic_atom": -0.3}, {"order": "spins opposed in none of the Cu–Cu pairs at 5.06 Å, all at 9.13 Å and none at 12.05 Å", "energy_meV_per_magnetic_atom": -0.2}, {"order": "parallel spins", "energy_meV_per_magnetic_atom": 0}]}, "ground_state": {"method": "r²SCAN+rVV10", "program": "dft", "energy_above_hull_meV_per_atom": 253}, "notes_on_the_results": {"notes": ["By their coarse meshes of k-points, the list's energies can be several meV off.", "The lowest orders that were compared lie within 1 meV per magnetic atom of each other, so in this method the crystal would order only below about 10 K, if at all, unless other pairs of spins couple more strongly.", "The crystal's relaxation moved far from the starting structure.", "Its volume ends 7% smaller than in the measured structure from which it began. The calculation leaves out thermal and zero-point expansion.", "The magnetic order is undecided, since the lowest states are too close to rank with confidence. One of them has opposed spins and no net moment, and the values are for another.", "No state is clearly lower than this one, of those found from 13 collinear starts. The list's distances and energies, per Cu, are from rougher runs with fewer k-points, on the structure relaxed from parallel spins. With the full k-points, and relaxed only where that promised a gain, the best other state lies 0.3 meV per Cu lower. That is so slight that parallel spins are shown by convention. The list leaves out further states, from −0.1 up."]}}